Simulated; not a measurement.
{"formula": "MgHfN2", "space_group": "I4_1/amd", "property": "lattice thermal conductivity", "of": {"temperature_K": 600}, "method": {"name": "the phonons' Boltzmann equation with three-phonon, four-phonon and isotope scattering, and wave-like tunnelling between branches, on forces from r²SCAN", "program": "The DFT code, phono3py 4.13 and FourPhonon 1.3, with our own scripts for the force constants", "known_error": "In our test of r²SCAN near 300 K on 44 crystals that are bonded in three dimensions, it lay typically 13% above single crystals' measured values and 50% above polycrystals', and one in ten was off by a factor of 2."}, "notes": ["The crystal is taken as perfectly ordered, and any mixing of its elements on one kind of site, as in a solid solution, would usually lower the conductivity, and greatly if their masses differ widely.", "The conductivity is a mean over directions, for the perfect lattice as it is at 0 K, whether or not that survives to this temperature.", "The force constants were fitted to the forces in 90 randomly displaced supercells, with Born charges found by perturbation theory with r²SCAN.", "The strongest bonds set the cubic forces' share, which says little of a loosely held atom.", "The carriers' medians are weighted by the heat that each mode carries, and that of the free path needn't be the product of the other two. These medians follow whichever modes still carry the heat, so more scattering can raise them.", "Branches are counted from the lowest at each wavevector.", "The phonons' mesh has 1,210 wavevectors, and a listed mode's share of the heat is that of all its equivalent wavevectors together. The modes nearest Γ also stand for the longer waves that the mesh misses, so their shares, and those of the lowest frequencies, depend on the mesh. The four-phonon rates are sampled at random, so the lifetime and share of a mode that is scattered mostly that way can be far off.", "Tunnelling between branches is in the conductivity, and is left out of the shares of the heat and of the medians.", "The grains' walls are taken to scatter every phonon. The values by axis within one grain have the bulk crystal's tunnelling.", "Wavevectors q are in the reciprocal axes of the conventional cell.", "The values leave out spin–orbit coupling.", "The remaining notes are on the crystal's structure and ground state.", "The gap in r²SCAN is typically 20 to 30% too narrow, by our tests."], "structure": {"origin_choice": 2, "cell": {"a": 4.418, "c": 9.142}, "sites": [["Mg", "4a", 0, 0.75, 0.125], ["Hf", "4b", 0, 0.25, 0.375], ["N", "8e", 0, 0.25, 0.1353]], "relaxed_in": "r²SCAN", "starting_structure": "a calculated one from the Open Quantum Materials Database"}, "values": {"conductivity_W_per_m_K": 6.7, "conductivity_by_axis_W_per_m_K": {"a": 6.9, "b": 6.9, "c": 6.3}, "isotopically_pure_conductivity_W_per_m_K": 6.7, "conductivity_in_100_nm_grains_W_per_m_K": 3.7, "conductivity_by_axis_within_one_100_nm_grain_W_per_m_K": {"a": 3.9, "b": 3.9, "c": 3.3}, "frequency_below_which_heat_is_carried_in_100_nm_grains_cm-1": {"50%": 99, "90%": 447}, "percent_of_heat_by_the_lowest_three_branches_in_100_nm_grains": 58, "lattice_thermal_diffusivity_mm2_per_s": 1.9, "isochoric_heat_capacity_MJ_per_m3_K": 3.44, "heat_carriers": {"median_free_path_nm": 73, "median_speed_km_per_s": 4.1, "median_lifetime_ps": 15, "percent_of_heat_capacity_that_carries_half_the_heat": 0.21}, "frequency_below_which_heat_is_carried_cm-1": {"50%": 62, "90%": 333}, "percent_of_heat_by_frequency_cm-1": {"0 to 50": 45, "50 to 100": 28, "100 to 150": 6, "150 to 200": 4, "200 to 250": 1, "250 to 300": 3, "300 to 350": 4, "350 to 400": 2, "400 to 450": 2, "450 to 500": 2, "over 500": 3}, "percent_of_heat_by_branch": {"1": 24, "2": 37, "3": 17, "4": 1, "5": 4, "6": 1, "7 to 24": 16}, "modes_that_carry_the_most_heat": [{"branch": 1, "at": "q = (1/11, 0, 0)", "equivalent_wavevectors": 4, "frequency_cm-1": 31, "speed_km_per_s": 4.3, "lifetime_ps": 120, "percent_of_heat": 10.4}, {"branch": 2, "at": "q = (1/11, 0, 0)", "equivalent_wavevectors": 4, "frequency_cm-1": 31, "speed_km_per_s": 4.2, "lifetime_ps": 110, "percent_of_heat": 8.8}, {"branch": 2, "at": "q = (1/11, 0, 1/5)", "equivalent_wavevectors": 8, "frequency_cm-1": 44, "speed_km_per_s": 3.9, "lifetime_ps": 52, "percent_of_heat": 6.2}, {"branch": 2, "at": "q = (0, 0, 1/5)", "equivalent_wavevectors": 2, "frequency_cm-1": 32, "speed_km_per_s": 4.1, "lifetime_ps": 150, "percent_of_heat": 6.0}, {"branch": 1, "at": "q = (0, 0, 1/5)", "equivalent_wavevectors": 2, "frequency_cm-1": 32, "speed_km_per_s": 4.1, "lifetime_ps": 150, "percent_of_heat": 6.0}, {"branch": 2, "at": "q = (1/11, 1/11, 0)", "equivalent_wavevectors": 4, "frequency_cm-1": 43, "speed_km_per_s": 4.1, "lifetime_ps": 63, "percent_of_heat": 4.2}, {"branch": 3, "at": "q = (1/11, 0, 1/5)", "equivalent_wavevectors": 8, "frequency_cm-1": 67, "speed_km_per_s": 6.2, "lifetime_ps": 12, "percent_of_heat": 3.7}, {"branch": 3, "at": "q = (1/11, 1/11, 1/5)", "equivalent_wavevectors": 8, "frequency_cm-1": 83, "speed_km_per_s": 6.0, "lifetime_ps": 11, "percent_of_heat": 2.7}], "heat_capacity_weighted_anharmonic_linewidth_percent_of_frequency": 3.9, "cubic_forces_at_classical_thermal_displacements_percent_of_harmonic": 15, "four_phonon_percent_of_heat_carrying_phonons_scattering": 20, "tunnelling_percent_of_conductivity": 7}, "ground_state": {"method": "r²SCAN", "program": "dft", "energy_above_hull_meV_per_atom": 0, "magnetic_order": "none"}, "notes_on_the_results": {"notes": ["The conductivity would be 28% higher without four-phonon scattering, and unchanged in the relaxation-time approximation.", "Our own correction for the longest sound waves, which phono3py's mesh samples poorly, gives 19% of the conductivity.", "Tunnelling isn't calculated again for the mean values without four-phonon scattering, with one isotope of each element and in grains, but is held at 0.48 W/(m K).", "By the fitted force constants, the lowest optical mode at Γ is 134 cm⁻¹, moving the atoms mostly perpendicular to c, with 99% of its kinetic energy on Hf; and the lowest mode of the waves that double the cell, at the zone-boundary point q = (0, 0, 1), is 88 cm⁻¹, moving the atoms mostly perpendicular to c, with 98% of its kinetic energy on Hf.", "A separate calculation of its harmonic spectrum, by frozen waves, found no imaginary mode at its own wavevectors."]}, "run_times": {"this_property": ["Drawing of randomly displaced supercells: 1 s on 4 vCPUs (AMD EPYC).", "r²SCAN single point, 76 runs: from 10 s (24 atoms, 18 k-points) to 30 s (40 atoms, 12 k-points) on 4 vCPUs (AMD EPYC), summing to 27 min.", "r²SCAN single point, 18 runs: from 10 s (40 atoms, 16 k-points) to 35 s (40 atoms, 60 k-points) on 16 vCPUs (AMD EPYC), summing to 4.5 min.", "r²SCAN DFPT permittivity and Born charges with their ground state (8 atoms, 245 k-points, further k-points of its own for the field's response): 18 s on 16 vCPUs (Intel Xeon).", "phono3py and FourPhonon, phonon Boltzmann transport with three-phonon scattering and randomly sampled four-phonon processes, after a fit of force constants to given forces (8 atoms, 1,210 three-phonon q-points): 2.8 min on 16 vCPUs (AMD EPYC).", "Together these used 3.8 vCPU-hours."]}}